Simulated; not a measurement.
{"formula": "C6H4AgN3O3", "space_group": "P2_1/c", "property": "refractive index and optical absorption", "method": {"name": "r²SCAN+rVV10 by independent particles, moved to HSE06's gap, without excitons, local fields, phonons or spin–orbit coupling", "program": "dft", "known_error": "In our tests on 54 crystals with direct gaps over 1.2 eV, it missed the refractive index measured below the gap by 3% on average, while Abbe numbers were about a quarter too high, and absorption near the edge was often only half the measured."}, "notes": ["Local fields would lower the index and the absorption most for light polarised perpendicular to its layers. In our tests on four layered semiconductors, that index less the one within the layers was 0.2 to 0.6 too high, so a large birefringence may be half the real one, and a small one many times too small or of the wrong sign.", "The onsets share the error of HSE06's gap. In our tests on 80 compounds of Cu or Ag, HSE06 missed the measured gap by 0.35 eV on average, and was usually too narrow.", "The remaining notes are on the crystal's structure and ground state.", "Another structure of this formula may hold other molecules, as an isomer does, and then isn't a form of the same compound.", "r²SCAN+rVV10 puts Cu's and Ag's filled d levels too high, so such a compound's gap is typically 0.6 to 1.1 eV too narrow, and can close."], "caution": "The crystal's structure or ground state is in some doubt; see the notes after the results.", "values": {"refractive_index_at_long_wavelengths": 1.8, "electronic_permittivity": 3.25, "refractive_index_at_589_nm": 1.85, "refractive_index_at_589_nm_by_polarisation": {"at 10° from a": 1.71, "nearly perpendicular to the ab plane": 1.86, "along b": 1.96}, "birefringence_at_long_wavelengths": 0.221, "birefringence_at_589_nm": 0.25, "abbe_number": 23, "onset_of_direct_absorption_at_1_per_μm_eV": 3.72, "onset_above_band_gap_eV": 0.03, "onset_of_direct_absorption_at_10_per_μm_eV": 4.57, "direct_absorption_at_589_nm_per_μm": 0, "efficiency_of_an_ideal_solar_cell_0.5_μm_thick_by_direct_absorption_percent": 0.5}, "structure": {"cell": {"a": 7.104, "b": 7.145, "c": 15.535, "beta": 108.16}, "sites": [["Ag", "4e", 0.2417, 0.1797, 0.1173], ["C", "4e", 0.0529, 0.1894, 0.9039], ["C", "4e", 0.1396, 0.0057, 0.3566], ["C", "4e", 0.1457, 0.1321, 0.4253], ["C", "4e", 0.2198, 0.6705, 0.8813], ["C", "4e", 0.3075, 0.5749, 0.0366], ["C", "4e", 0.3042, 0.7117, 0.9725], ["O", "4e", 0.2495, 0.1642, 0.7582], ["O", "4e", 0.4688, 0.0165, 0.8655], ["O", "4e", 0.4702, 0.5841, 0.7599], ["N", "4e", 0.0311, 0.5492, 0.6138], ["N", "4e", 0.229, 0.095, 0.5143], ["N", "4e", 0.417, 0.0885, 0.7875], ["H", "4e", 0.0737, 0.0445, 0.2864], ["H", "4e", 0.2185, 0.7741, 0.8304], ["H", "4e", 0.3686, 0.6526, 0.4945], ["H", "4e", 0.376, 0.5997, 0.1085]], "relaxed_in": "r²SCAN+rVV10", "starting_structure": "a measured one from the Crystallography Open Database"}, "ground_state": {"method": "r²SCAN+rVV10", "program": "dft", "energy_above_hull_meV_per_atom": 514, "magnetic_order": "none"}, "notes_on_the_results": {"notes": ["Every transition is moved up by 1.29 eV, which makes the least direct gap 3.72 eV, as in HSE06. The band gap in HSE06 is 3.69 eV, and without phonons nothing is absorbed between the two.", "The transition across r²SCAN+rVV10's least direct gap, at Γ, is weak: its Kane energy 2|p|²/m is 0.03 eV, as a mean over polarisations. Several states lie at each end, and the Kane energy is summed over those at one end. The first transition at that point whose mean Kane energy is 1 eV or more lies 1.55 eV higher.", "Some polarisation reaches 1 per μm at 3.72 eV, and at 3.82 eV all of them do, a spread of 0.10 eV. The first polarisation lies at 34° from a and the last at 17° from c, 89° apart.", "Up to 11 eV, the mean ε₂, smoothed by 0.1 eV, has 8 peaks, of which the lowest in energy and the most prominent are 0.38 at 3.9 eV, 3.7 at 5.2 eV, 3.9 at 6.7 eV and 3.1 at 9.9 eV.", "The remaining notes are on the crystal's structure and ground state.", "Another structure of this formula, a measured one (COD 2017939) in space group P-1, lies 290 meV per atom below the crystal."]}, "run_times": {"this_property": ["HSE06 single point with band energies (68 atoms, 18 k-points, bands at 7 k-points): 99 s on 32 vCPUs (Intel Xeon).", "r²SCAN+rVV10 single point with independent-particle optics (68 atoms, 24 k-points, 334 bands, k·p interpolation between the k-points): 86 s on 16 vCPUs (Intel Xeon).", "r²SCAN+rVV10 single point with independent-particle optics (68 atoms, 24 k-points, 1 k-point for the optics, 90 empty bands): 68 s on 16 vCPUs (Intel Xeon).", "Together these used 94 vCPU-minutes."]}}